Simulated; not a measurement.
{"formula": "Ba2ZnS3", "space_group": "Pnma", "property": "orbital make-up of the electronic states", "method": {"name": "r²SCAN+rVV10, with Löwdin's projections of the states", "program": "our DFT code", "known_error": "In our tests on 61 crystals, our DFT code and VASP agreed within 0.05 eV on a centre and 1 point on a share nine times in ten, but another choice of orbitals often changes a share by 10 to 60% of itself, and typically moves a centre by 0.1 eV, or by 0.3 for an early metal's d and 0.7 for a metal's p."}, "notes": ["Our DFT code projects the states on free atoms' orbitals, made orthogonal by Löwdin's method, and our own script averages over energy, so counts and shares are approximate.", "A shell's centre is the mean energy of the middle 80% of its filled states, over all its element's atoms, and its marks are the means around their 10% and 90% points. Its count includes its share of the bonds, so a formally empty shell has one too.", "In our tests against measurement (in arXiv:1505.05245 and arXiv:2007.11150), r²SCAN put the d states of Zn and Cd 1.6 to 3.2 eV too high.", "Energies are from the valence-band top, and states are counted down to −17 eV. A shell may have gaps between its marks, so its centre is a mean and needn't be a level. Weight in a distant band can pull a mark far out, and the centre too.", "The shares of the highest filled and the lowest empty state are means over any states that are degenerate with them. Those within 0.3 eV can differ, since a flatter band nearby can outweigh that state.", "The rest of the states lies in shells that aren't named, such as most elements' outer s, or in no orbital, as between the atoms. Most metals' empty p shells aren't projected on, so their neighbours' counts and shares take in part of that weight.", "The empty d shell of Ba is projected on for the shares, and not for the counts.", "The d shell of Ba is wide enough to take in part of the neighbours' states, so its weight in the filled states can be too high.", "These states are calculated without spin–orbit coupling, which would split Ba 5p.", "The remaining notes are on the crystal's structure and ground state.", "The gap in r²SCAN+rVV10 is typically 20 to 30% too narrow, by our tests."], "values": {"filled_shells": {"Ba 5p": {"electrons_per_atom": 6.0, "centre_eV": -11.83, "lower_mark_eV": -12.7, "upper_mark_eV": -10.7}, "Zn 3d": {"electrons_per_atom": 10.0, "centre_eV": -6.05, "lower_mark_eV": -6.2, "upper_mark_eV": -5.8}, "S 3p": {"electrons_per_atom": 5.4, "centre_eV": -1.46, "lower_mark_eV": -3.6, "upper_mark_eV": -0.4}}, "shares_within_0.3_eV_of_the_valence_band_top_percent": {"S 3p": 91, "Ba 5d": 4, "Zn 3d": 3, "the rest": 3}, "shares_within_0.3_eV_of_the_conduction_band_bottom_percent": {"Ba 5d": 74, "S 3p": 6, "the rest": 19}, "shares_of_the_highest_filled_state_percent": {"S 3p": 92, "Zn 3d": 3, "Ba 5d": 1, "the rest": 3}, "shares_of_the_lowest_empty_state_percent": {"Ba 5d": 80, "S 3p": 5, "the rest": 15}}, "structure": {"cell": {"a": 12.024, "b": 4.188, "c": 12.596}, "sites": [["Ba", "4c", 0.0114, 0.25, 0.1741], ["Ba", "4c", 0.1732, 0.25, 0.5184], ["Zn", "4c", 0.2551, 0.25, 0.804], ["S", "4c", 0.1354, 0.25, 0.9474], ["S", "4c", 0.2759, 0.25, 0.2091], ["S", "4c", 0.44, 0.25, 0.8602]], "relaxed_in": "r²SCAN+rVV10", "starting_structure": "a measured one from the Crystallography Open Database"}, "ground_state": {"method": "r²SCAN+rVV10", "program": "our DFT code", "energy_above_hull_meV_per_atom": 0, "magnetic_order": "none"}, "notes_on_the_results": {"notes": ["The highest energy at which Ba 5p holds most of the states is −11.43 eV, with no empty range between that and the next filled states."]}, "run_times": {"this_property": ["Our DFT code, r²SCAN+rVV10 single point with density of states, 2 runs (24 atoms, 54 k-points, 325-point k-mesh for the density of states): 50 to 58 s each on 16 vCPUs (AMD EPYC).", "Of these, the runs added for the analysis of the shells (methods run: r²SCAN+rVV10) used 13 vCPU-minutes.", "Of these, the runs added for the analysis of the band edges (methods run: r²SCAN+rVV10) used 15 vCPU-minutes.", "A calculation may also rest on runs that weren't added for it."]}}